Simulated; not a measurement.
{"formula": "V3PdN", "space_group": "Cmcm", "property": "electric field gradients and quadrupole couplings", "method": {"name": "r²SCAN", "program": "dft", "known_error": "In our tests on 74 crystals, none a known magnet or with a U, 83 quadrupole couplings lay typically 10% from the measured ones, but small ones can be far off, and in four salts with nearly degenerate d orbitals Fe's Mössbauer splittings were mostly 1.6 to 3 times too large."}, "notes": ["The gradients are for atoms at rest. Vzz is the tensor's principal value of largest size. A coupling is the size of eQVzz/h, for the isotope's tabulated quadrupole moment Q (Stone, IAEA, INDC(NDS)-0833, 2021). A site's number counts its element's sites in the structure's order.", "The gradients are those of the magnetic state, whose order, uneven filling of the orbitals or slight distortion can give a site a gradient or an asymmetry that the structure's symmetry forbids. Where it makes a site's atoms differ, the largest is given. An NQR line leaves out the hyperfine field of that order, which would split it.", "The remaining notes are on the crystal's structure and ground state.", "r²SCAN can give a metal moments that are too large, or that the real one lacks, and can choose the wrong order."], "caution": "Some of these results are doubtful; see the notes after them.", "structure": {"cell": {"a": 2.821, "b": 10.401, "c": 8.234}, "sites": [["V", "4c", 0, 0.0231, 0.25], ["V", "8f", 0, 0.3733, 0.0282], ["Pd", "4c", 0, 0.7498, 0.25], ["N", "4a", 0, 0, 0]], "relaxed_in": "r²SCAN", "starting_structure": "a calculated one from the Alexandria database"}, "values": {"sites": {"V1": {"Vzz_1e21_V_per_m2": 1.8, "asymmetry": 0.36, "Vzz_axis": "along b", "isotope": "51V", "quadrupole_coupling_size_MHz": 2.26, "highest_NQR_line_MHz": 0.479}, "V2": {"Vzz_1e21_V_per_m2": 4.09, "asymmetry": 0.06, "Vzz_axis": "at 83° to its shortest bond (to N)", "isotope": "51V", "quadrupole_coupling_size_MHz": 5.14, "highest_NQR_line_MHz": 1.1}, "Pd": {"Vzz_1e21_V_per_m2": null}, "N": {"Vzz_1e21_V_per_m2": 0.89, "asymmetry": 0.23, "isotope": "14N", "quadrupole_coupling_size_MHz": 0.441, "highest_NQR_line_MHz": 0.356}}}, "ground_state": {"method": "r²SCAN", "program": "dft", "energy_above_hull_meV_per_atom": 100, "magnetic_order": "antiferromagnetic"}, "notes_on_the_results": {"notes": ["In 10²¹ V/m², Vzz comes out as +5.71 (asymmetry 0.26) at Pd. That isn't given as a value, since it's what is left of large parts that cancel, on which our codes have disagreed.", "By Löwdin's projections, V1's d orbitals hold 3.88 electrons, and dxy + dx²−y² − (dxz + dyz)/2 − dz² is −0.01, with z along the axis of Vzz; V2's d orbitals hold 3.86 electrons, and dxy + dx²−y² − (dxz + dyz)/2 − dz² is −0.06, with z along the axis of Vzz. These counts move charge from anions to cations, so they compare only between sites with like neighbours, and to about 0.03 electron. A positive imbalance makes Vzz more positive, but uneven p orbitals, which aren't counted, often outweigh it.", "At N, a coarser mesh of k-points may change the gradient by up to a quarter, or by 0.04 × 10²¹ V/m² where it is small.", "The remaining notes are on the crystal's structure and ground state.", "In its magnetic order, a distortion strains the crystal by up to 0.4% and shifts atoms by up to 0.02 Å, which is averaged out in the structure that is given."]}, "run_times": {"this_property": ["r²SCAN single point with electric field gradients, 2 runs (20 atoms, spin-polarised): 4.1 min (360 k-points) and 7.5 min (792 k-points) on 16 vCPUs (Intel Xeon).", "r²SCAN single point (20 atoms, 400 k-points, spin-polarised): 4.9 min on 16 vCPUs (Intel Xeon).", "Together these used 4.4 vCPU-hours."]}}